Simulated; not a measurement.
{"formula": "Tl3HoSc2Te6", "space_group": "C2/m", "property": "refractive index and optical absorption", "method": {"name": "r²SCAN+rVV10 by independent particles, moved to HSE06's gap, without excitons, local fields, phonons or spin–orbit coupling", "program": "our DFT code", "known_error": "We have no test with 4f electrons held in the core, and in our tests on 54 other crystals with direct gaps over 1.2 eV, it missed the refractive index measured below the gap by 3% on average."}, "notes": ["Coordinates of k are in the reciprocal axes of the conventional cell.", "The remaining notes are on the crystal's structure and ground state.", "Ho is calculated as trivalent, with its 4f electrons held in the core, so their moment and levels are left out. Its PAW file is pslibrary's, regenerated with an added f projector that was set by agreement with VASP.", "Without spin–orbit coupling, a narrow gap in r²SCAN+rVV10 of a compound of Sb, Te, Hg or Tl can be too wide as well as too narrow."], "caution": "Some of these results are doubtful; see the notes after them.", "structure": {"cell": {"a": 7.416, "b": 12.834, "c": 8.429, "beta": 107.03}, "sites": [["Tl", "2a", 0, 0, 0], ["Tl", "4g", 0, 0.3378, 0], ["Ho", "2d", 0, 0.5, 0.5], ["Sc", "4h", 0, 0.1673, 0.5], ["Te", "4i", 0.2245, 0, 0.7052], ["Te", "8j", 0.2414, 0.3283, 0.709]], "relaxed_in": "r²SCAN+rVV10", "starting_structure": "a calculated one from the Alexandria database"}, "values": {"refractive_index_at_long_wavelengths": 3.15, "electronic_permittivity": 9.9, "refractive_index_at_589_nm": 3.87, "refractive_index_at_589_nm_by_polarisation": {"nearly perpendicular to the ab plane": 3.82, "along b": 3.9, "at 3° from a": 3.9}, "birefringence_at_long_wavelengths": 0.106, "birefringence_at_589_nm": 0.074, "abbe_number": null, "onset_of_direct_absorption_at_1_per_μm_eV": 1.78, "onset_above_band_gap_eV": 1.1, "onset_of_direct_absorption_at_10_per_μm_eV": 2.29, "direct_absorption_at_589_nm_per_μm": 2.1, "efficiency_of_an_ideal_solar_cell_0.5_μm_thick_by_direct_absorption_percent": 8.1}, "ground_state": {"method": "r²SCAN+rVV10", "program": "our DFT code", "energy_above_hull_meV_per_atom": 4, "magnetic_order_without_4f_moments": "none"}, "notes_on_the_results": {"notes": ["Every transition is moved up by 0.38 eV, which makes the least direct gap 1.17 eV, as in HSE06. The band gap in HSE06 is 0.67 eV, and without phonons nothing is absorbed between the two.", "The transition across r²SCAN+rVV10's least direct gap, at the zone-boundary point k = (0, 0, 0.5), is forbidden or nearly so: its Kane energy 2|p|²/m is under 0.01 eV. The first transition at that point whose mean Kane energy is 1 eV or more lies 1.04 eV higher.", "Direct absorption that is under 1 per μm, but can still matter in a thick piece, begins at the least direct gap of 1.17 eV.", "Some polarisation reaches 1 per μm at 1.52 eV, and at 2.05 eV all of them do, a spread of 0.54 eV. The first polarisation lies perpendicular to the ab plane and the last along a, 90° apart.", "Up to 8 eV, the mean ε₂, smoothed by 0.1 eV, has a peak of 18 at 4.1 eV.", "Light of 589 nm lies above the direct gap, so the index there is the real part of a complex one, which we haven't tested and which can change fast with the wavelength. The mean index rises by 0.4175 from 656 to 486 nm, for an Abbe number of 6.9, which doesn't count, since the crystal absorbs at or near those wavelengths.", "Sunlight (AM1.5G) offers 61.1 mA/cm² above the band gap of 0.67 eV, of which a film 500 nm thick on a mirror, with no reflection at its front, absorbs 23.6 by direct transitions. With only the radiative loss of a perfect absorber with that gap, a film's efficiency would be 8.1%. With so indirect a gap a real film also absorbs with a phonon's help, as silicon does, and could be far more efficient.", "With Tl, spin–orbit coupling could lower the edge by anything from almost nothing to about 1.2 eV, and no value from this spectrum is corrected for that. If p, d or f levels of Tl and Te form a band edge, spin–orbit coupling mixes them, which can brighten a weak or forbidden transition, though not one that parity forbids, and can shrink the spread between polarisations. The 4f electrons of Ho are held in the core, so every transition from or to them is missing, and the real crystal can absorb light below these onsets.", "Spin–orbit coupling, which is left out, may take much of so narrow a gap or invert it, which would make this spectrum's edge false.", "The onsets share the error of HSE06's gap. We have no test on a narrow gap among heavy atoms with 4f electrons in the core, and in our tests on 56 compounds of Tl, Pb or Bi, HSE06 without spin–orbit coupling missed the measured gap by 0.5 eV on average, and was usually too wide.", "The remaining notes are on the crystal's structure and ground state.", "A further run in VASP shows that spin–orbit coupling may open, close or invert a gap in the ground state."]}, "run_times": {"this_property": ["Our DFT code, HSE06 single point with band energies (12 atoms, 45 k-points, bands at 7 k-points): 6.0 min on 16 vCPUs (Intel Xeon).", "Our DFT code, r²SCAN+rVV10 single point with independent-particle optics (12 atoms, 100 k-points, 166 bands, k·p interpolation between the k-points): 63 s on 16 vCPUs (Intel Xeon).", "Our DFT code, r²SCAN+rVV10 single point with independent-particle optics (12 atoms, 100 k-points, 1 k-point for the optics, 35 empty bands): 34 s on 16 vCPUs (Intel Xeon).", "Together these used 2.0 vCPU-hours."]}}